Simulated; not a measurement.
{"formula": "Co2Ni2Ir", "space_group": "C2/m", "property": "magnetic ground state among collinear orders", "method": {"name": "r²SCAN", "program": "dft", "known_error": "On metals of V to Ni other than oxides and halides in our tests, it told rightly whether a magnet has a net moment or is an antiferromagnet in 82 of 96, made strong magnets' net moments 14% too large on average, and gave moments to 13 of 22 that have no magnetic order. Its competing phases and elements may have used any of our builds. Put on one zero, their energies agreed within 0.13 meV per atom in nine of ten, but about one magnetic run in fifty ended in another state."}, "notes": ["The moments are spins alone, and a site's is that within a sphere whose radius is about 0.4 of its atom's shortest bond.", "The values with spin–orbit coupling rest on a further run, with no atom moved and the spins started along c. All the others leave it out.", "Moments that are too large can reverse the polarisation's sign, as they do in iron.", "r²SCAN puts the magnetic metals Cr, Fe and Co too low in energy beside many of their compounds, so one that has been made can seem unstable, most of all where that element is among its competing phases.", "In our tests r²SCAN made most magnetic metals' net moments too large, a few by over half. A weak moment can be several times too large, and even a large one may not be real.", "The magnetic orders were compared without spin–orbit coupling, which is strong on Ir, and can change which is lowest."], "caution": "Some of these results are doubtful; see the notes after them.", "structure": {"cell": {"a": 7.942, "b": 3.629, "c": 5.6, "beta": 134.39}, "sites": [["Co", "4i", 0.4017, 0, 0.2078], ["Ni", "4i", 0.1983, 0, 0.6004], ["Ir", "2a", 0, 0, 0]], "relaxed_in": "r²SCAN", "starting_structure": "a calculated one from the Alexandria database"}, "values": {"magnetic_order": "ferromagnetic", "kind_of_order_is_decided_in_this_method": true, "net_moment_μB_per_formula_unit": 6.21, "magnetisation_T": 1.26, "site_moments_μB": {"Co": 2.06, "Ni": 0.82, "Ir": 0.82}, "spin_polarisation_at_fermi_level_percent": -60, "with_spin_orbit": {"sizes_of_spin_moments_μB": {"Co": 2.04, "Ni": 0.8, "Ir": 0.78}, "net_spin_moment_μB_per_formula_unit": 6.1}, "without_it_on_the_same_k_points": {"sizes_of_spin_moments_μB": {"Co": 2.05, "Ni": 0.81, "Ir": 0.82}, "net_spin_moment_μB_per_formula_unit": 6.18}, "list_of_orders": [{"order": "parallel spins", "energy_meV_per_magnetic_atom": 0}, {"order": "spins opposed in none of the Co–Co pairs at 2.45 Å, 1/4 of the Co–Ni pairs at 2.54 Å and all of the Co–Co pairs at 3.60 Å (0.5 μB on Ni and no moment on Ir)", "energy_meV_per_magnetic_atom": 59}, {"order": "spins opposed in none of the Co–Co pairs at 2.45 Å, none of the Co–Ir pairs at 2.52 Å, half at 2.55 Å and none of the Co–Co pairs at 3.60 Å (0.1 μB on Ni and 0.2 μB on Ir)", "energy_meV_per_magnetic_atom": 94}, {"order": "spins opposed in all of the Co–Co pairs at 2.45 Å, none of the Co–Ir pairs at 2.52 Å, half of the Co–Ni pairs at 2.54 Å, none of the Co–Ir pairs at 2.55 Å and none of the Co–Co pairs at 3.60 Å (0.2 μB on Ni and 0.6 μB on Ir)", "energy_meV_per_magnetic_atom": 132}]}, "ground_state": {"method": "r²SCAN", "program": "dft", "energy_above_hull_meV_per_atom": 37}, "notes_on_the_results": {"notes": ["By their coarse meshes of k-points, the list's energies can be several meV off.", "The polarisation is averaged over about 0.1 eV, and is negative since it favours the minority spin.", "This is the lowest state found from 27 collinear starts. The list's distances and energies, per Co or Ni atom, are from rougher runs with fewer k-points, on the structure relaxed from parallel spins. With the two compared states relaxed and with the full k-points, the best other state lies 50 meV per Co or Ni atom higher. The list leaves out further states, from +124 up."]}}